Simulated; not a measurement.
{"series": "Capture at the (0/-1) level of defects on a site of P in zinc-blende InP", "what_changes": "the atom that is put in", "about": "These values are gathered from the members' own records, and the series may have further members that aren't given here. A pair of members is compared in the methods that have both. The methods disagree on it if two put it in opposite orders, each by more than any stated margin, and it's otherwise too close to tell if one is within that margin. Signs are counted likewise. A percentage is null where the mean size is within the margin. Agreement between methods doesn't show that they're right.", "quantities": [{"quantity": "the level above the valence band, in eV", "methods_and_checks": ["DFT, in supercells of 120 to 224 sites, with the screened hybrid HSE06, r²SCAN with 1/ε∞ of exact exchange (DD-r²SCAN), the middle-range hybrid HISS and plain r²SCAN. Each has its own band edges and its own curves, along the line between the two charges' minima. A small v is a vacancy. HSE06's levels passed their lab check, missing 55 measured ones, mostly in Si, Ge and GaN, by 0.13 eV on average (10% of the gap), while HISS's and r²SCAN's failed it. HSE06's differences within a host missed by 0.14 eV, nearly their own mean size, its only three in oxides were about 0.4 eV too shallow, and no gate oxide or silicon nitride was checked."], "members": [{"member": "v_P", "note": "0 is never the stable charge. Its own record has further notes.", "HSE06": 0.95, "DD-r²SCAN": 0.96, "HISS": 1.19, "r²SCAN": 0.69}, {"member": "Si_P", "HSE06": 0.19, "DD-r²SCAN": 0.24, "HISS": 0.29, "r²SCAN": 0.11}, {"member": "Ga_P", "note": "Its own record has further notes.", "HSE06": 0.8, "DD-r²SCAN": 0.81, "HISS": 0.95, "r²SCAN": 0.57}, {"member": "Ge_P", "HSE06": 0.27, "DD-r²SCAN": 0.31, "r²SCAN": 0.15}, {"member": "In_P", "HSE06": 1.0, "DD-r²SCAN": 1.02, "HISS": 1.15, "r²SCAN": 0.78}]}, {"quantity": "the mean of the two charges' relaxation energies, in eV", "methods_and_checks": ["DFT, in supercells of 120 to 224 sites, with the screened hybrid HSE06, r²SCAN with 1/ε∞ of exact exchange (DD-r²SCAN), the middle-range hybrid HISS and plain r²SCAN. Each has its own band edges and its own curves, along the line between the two charges' minima. A small v is a vacancy. These missed their lab check: 20 in HSE06, mostly in GaN, were too large by 0.17 eV on average (53% of their mean), as an offset and not a factor, though changes within a host were good to 28%."], "members": [{"member": "v_P", "note": "0 is never the stable charge. Its own record has further notes.", "HSE06": 0.41, "HISS": 0.49, "r²SCAN": 0.35}, {"member": "Si_P", "note": "HSE06's, DD-r²SCAN's and HISS's rest on an extended curve.", "DD-r²SCAN": 0.11, "HISS": 0.24, "r²SCAN": 0.06}, {"member": "Ga_P", "note": "Its own record has further notes.", "HSE06": 0.26, "DD-r²SCAN": 0.25, "HISS": 0.3, "r²SCAN": 0.21}, {"member": "Ge_P", "note": "HSE06's, DD-r²SCAN's, HISS's and r²SCAN's rest on an extended curve.", "HSE06": 0.18, "DD-r²SCAN": 0.16, "HISS": 0.27, "r²SCAN": 0.08}, {"member": "In_P", "HSE06": 0.25, "DD-r²SCAN": 0.25, "HISS": 0.28}]}, {"quantity": "the classical barrier to capturing an electron, in eV, where the level is in the gap and the curves give one under 2.5", "methods_and_checks": ["DFT, in supercells of 120 to 224 sites, with the screened hybrid HSE06, r²SCAN with 1/ε∞ of exact exchange (DD-r²SCAN), the middle-range hybrid HISS and plain r²SCAN. Each has its own band edges and its own curves, along the line between the two charges' minima. A small v is a vacancy. These missed their lab check: half of 16 in HSE06 were 0.12 to 2.3 eV where the measured activation energy is under 0.09, so a high one doesn't show that the real capture is slow."], "members": [{"member": "v_P", "note": "0 is never the stable charge. Its own record has further notes.", "HSE06": 0.0, "DD-r²SCAN": 0.0, "HISS": 0.0, "r²SCAN": 0.0}, {"member": "Si_P", "note": "DD-r²SCAN's rests on an extended curve."}, {"member": "Ga_P", "note": "Its own record has further notes. HSE06's, DD-r²SCAN's, HISS's and r²SCAN's rest on an extended curve.", "HSE06": 0.06, "r²SCAN": 0.07}, {"member": "Ge_P"}, {"member": "In_P", "note": "HSE06's, DD-r²SCAN's, HISS's and r²SCAN's rest on an extended curve.", "HSE06": 0.01, "DD-r²SCAN": 0.05, "HISS": 0.06, "r²SCAN": 0.0}]}, {"quantity": "the classical barrier to capturing a hole, in eV, where the level is in the gap and the curves give one under 2.5", "methods_and_checks": ["DFT, in supercells of 120 to 224 sites, with the screened hybrid HSE06, r²SCAN with 1/ε∞ of exact exchange (DD-r²SCAN), the middle-range hybrid HISS and plain r²SCAN. Each has its own band edges and its own curves, along the line between the two charges' minima. A small v is a vacancy. These missed their lab check: half of 16 in HSE06 were 0.12 to 2.3 eV where the measured activation energy is under 0.09, so a high one doesn't show that the real capture is slow."], "members": [{"member": "v_P", "note": "0 is never the stable charge. Its own record has further notes. HSE06's is 0.4 to 0.6, by where the extension begins. DD-r²SCAN's, HISS's and r²SCAN's rest on an extended curve. In HSE06 the range of the hole's barrier includes an extension from a point at which two orbitals seem to mix, which tends to be too high."}, {"member": "Si_P", "note": "HSE06's, DD-r²SCAN's, HISS's and r²SCAN's rest on an extended curve.", "HSE06": 0.02, "DD-r²SCAN": 0.07, "HISS": 0.02, "r²SCAN": 0.02}, {"member": "Ga_P", "note": "Its own record has further notes. HSE06's, DD-r²SCAN's, HISS's and r²SCAN's rest on an extended curve."}, {"member": "Ge_P", "note": "HSE06's, DD-r²SCAN's, HISS's and r²SCAN's rest on an extended curve.", "HSE06": 0.04, "DD-r²SCAN": 0.07, "HISS": 0.04, "r²SCAN": 0.03}, {"member": "In_P", "note": "HSE06's, DD-r²SCAN's, HISS's and r²SCAN's rest on an extended curve."}]}]}